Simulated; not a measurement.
{"material": "amorphous Ga₀.₉Zr₀.₁O₁.₅₅ on GaSb", "family": "amorphous insulators on silicon, germanium and other cubic channels", "design": {"channel": "GaSb", "host": "Ga", "guest": "Zr", "share": 0.1, "nitrogen": 0}, "what": "one cell of amorphous Ga₀.₉Zr₀.₁O₁.₅₅", "formula": "Ga42Zr5O73", "method": "Quenched from the melt with the learned potential PET-MAD, which also gave the vibrations, and relaxed with its cell in r²SCAN (our DFT code). The gap with vibrations is from one snapshot, so its difference from the gap at rest is noisy. A gap is at Γ. It passes over one filled level for every 20 anions, and up to as many empty ones that are spread over fewer than ten atoms. The optical permittivity is from r²SCAN in VASP.", "check_against_measurements": {"summary": "This method failed its check, against internal photoemission from one group on 12 channels and photoemission from seven groups on silicon. Between channels, a change in the insulator's conduction edge over the channel's valence edge was 0.68 eV off (root mean square), where 0.5 was allowed and predicting no change gives 0.70. A change of insulator was 0.69 eV off for electrons, against 0.64, and 0.87 for holes, against 0.92. Without silica, both were about twice as far off as predicting no change. Against internal photoemission, the conduction edges of insulators other than silica lay 0.5 eV too low on silicon, on average, and 0.5 eV too high on germanium. Barriers for holes were 0.7 eV too high on average, and Al₂O₃'s and HfO₂'s on silicon 0.9 to 2.3 eV too high. Nine of the alloy channels weren't compared, SiGe among them. The channel's gap, which the barrier for electrons subtracts, is unchecked, as are the density, the permittivity and the bonds.", "properties": {}}, "caveats": ["By our own rule, a cell is partly crystallised if its cations' strongest Bragg peak is over half a perfect crystal's. Glassy ones have 0.15 to 0.4 of it, and some lie between.", "The hybrid's gaps of these glasses can miss those of real films by about 2 eV either way. Silica's is 9.9 eV against a measured 8.9 (Afanas'ev and Stesmans, 2000)."], "quench_ps": 15.0, "partly_crystallised": false, "density_g_cm3": 4.987, "optical_permittivity_zz": 3.527, "gap_ev": {"r2scan": 3.018, "hse06": 4.131, "dielectric_dependent_pbe0": 5.201, "dielectric_dependent_pbe0_with_vibrations": 4.936}, "cations": {"Ga": {"anions_around": 4.476, "median_bond_angstrom": 1.88}, "Zr": {"anions_around": 6.6, "median_bond_angstrom": 2.147}}, "largest_force_left_ev_angstrom": 0.052, "structure_from_learned_potential": {"lattice_angstrom": [[11.522, 0.0, 0.0], [0.0, 11.522, 0.0], [0.0, 0.0, 11.522]], "sites_fractional": [["O", 0.5427, 0.5159, 0.1271], ["O", 0.3259, 0.0574, 0.1226], ["O", 0.354, 0.4878, 0.5341], ["O", 0.5739, 0.8775, 0.8246], ["O", 0.0243, 0.4924, 0.5501], ["Ga", 0.42, 0.8623, 0.3584], ["Ga", 0.8006, 0.723, 0.056], ["O", 0.9295, 0.4104, 0.2993], ["O", 0.7361, 0.9609, 0.2936], ["O", 0.3832, 0.7646, 0.7342], ["O", 0.1415, 0.0903, 0.9709], ["O", 0.4662, 0.0487, 0.7234], ["Ga", 0.4668, 0.751, 0.5975], ["O", 0.9794, 0.4816, 0.8237], ["Ga", 0.6533, 0.2622, 0.9903], ["O", 0.4127, 0.9264, 0.961], ["Ga", 0.6099, 0.5412, 0.9808], ["O", 0.3828, 0.6274, 0.2826], ["O", 0.1493, 0.7031, 0.6374], ["Ga", 0.6656, 0.1345, 0.2293], ["Ga", 0.4652, 0.0705, 0.0355], ["Zr", 0.8479, 0.241, 0.7533], ["Ga", 0.6483, 0.9046, 0.4527], ["Ga", 0.0315, 0.4109, 0.1844], ["Ga", 0.1978, 0.7401, 0.4931], ["O", 0.1883, 0.46, 0.6891], ["O", 0.1791, 0.4328, 0.2485], ["O", 0.8224, 0.1649, 0.2076], ["Ga", 0.6587, 0.5454, 0.5589], ["O", 0.2124, 0.3182, 0.4537], ["Zr", 0.1265, 0.0723, 0.8044], ["O", 0.0153, 0.9392, 0.8649], ["O", 0.0875, 0.8454, 0.4414], ["Ga", 0.2281, 0.5856, 0.2551], ["O", 0.7007, 0.6204, 0.6924], ["Ga", 0.8993, 0.1829, 0.0638], ["Zr", 0.1172, 0.6611, 0.0257], ["O", 0.1935, 0.0646, 0.4533], ["O", 0.7085, 0.0254, 0.548], ["O", 0.5679, 0.0251, 0.1588], ["Ga", 0.7932, 0.1398, 0.4753], ["Ga", 0.4066, 0.9194, 0.7955], ["Ga", 0.9327, 0.505, 0.4228], ["Ga", 0.8857, 0.0139, 0.2478], ["O", 0.6831, 0.8371, 0.0432], ["Ga", 0.4974, 0.3754, 0.1933], ["O", 0.4981, 0.9894, 0.425], ["O", 0.6099, 0.2699, 0.1449], ["O", 0.5337, 0.6316, 0.5052], ["O", 0.0067, 0.2281, 0.8217], ["Ga", 0.5425, 0.814, 0.9672], ["O", 0.7758, 0.4083, 0.761], ["Ga", 0.0373, 0.3766, 0.9291], ["Ga", 0.909, 0.9545, 0.7516], ["Ga", 0.4302, 0.6393, 0.1173], ["O", 0.1739, 0.1859, 0.2265], ["O", 0.7679, 0.7846, 0.4803], ["O", 0.1961, 0.3425, 0.9204], ["O", 0.3654, 0.173, 0.932], ["O", 0.3512, 0.7891, 0.4873], ["Ga", 0.1857, 0.4652, 0.5212], ["Ga", 0.2485, 0.3391, 0.7713], ["O", 0.2769, 0.6063, 0.0837], ["Ga", 0.0487, 0.9986, 0.4894], ["O", 0.2409, 0.9316, 0.7762], ["O", 0.5047, 0.6578, 0.9601], ["O", 0.8075, 0.2591, 0.9571], ["O", 0.4189, 0.2124, 0.5499], ["O", 0.6268, 0.2132, 0.7397], ["O", 0.4108, 0.3332, 0.7502], ["Ga", 0.7973, 0.7368, 0.6323], ["O", 0.8021, 0.0725, 0.7795], ["O", 0.1917, 0.5989, 0.4188], ["O", 0.0257, 0.2853, 0.0717], ["Ga", 0.0204, 0.9126, 0.033], ["Ga", 0.8301, 0.5553, 0.8025], ["O", 0.5695, 0.8061, 0.3344], ["O", 0.6526, 0.1839, 0.3843], ["Ga", 0.4728, 0.1844, 0.8094], ["O", 0.923, 0.0603, 0.4068], ["O", 0.5857, 0.4132, 0.6061], ["O", 0.1477, 0.665, 0.8536], ["O", 0.4708, 0.4009, 0.3485], ["O", 0.5912, 0.396, 0.9138], ["Ga", 0.2206, 0.7708, 0.7619], ["Ga", 0.262, 0.0648, 0.2899], ["O", 0.0357, 0.5043, 0.0512], ["Ga", 0.7793, 0.6814, 0.3575], ["Ga", 0.4998, 0.1462, 0.4273], ["Ga", 0.636, 0.8688, 0.1978], ["Ga", 0.4372, 0.5456, 0.4068], ["O", 0.7877, 0.8637, 0.7216], ["O", 0.8498, 0.2369, 0.5833], ["O", 0.9521, 0.7574, 0.0261], ["Ga", 0.2551, 0.1862, 0.5368], ["Ga", 0.2725, 0.3052, 0.2961], ["O", 0.5811, 0.8576, 0.5996], ["O", 0.7595, 0.5985, 0.9515], ["Ga", 0.0622, 0.5717, 0.7075], ["O", 0.2898, 0.9046, 0.2753], ["O", 0.3738, 0.1745, 0.333], ["O", 0.9157, 0.0267, 0.0708], ["O", 0.0221, 0.0113, 0.648], ["O", 0.4517, 0.8012, 0.1292], ["Ga", 0.4353, 0.365, 0.5891], ["Zr", 0.2343, 0.2122, 0.0515], ["O", 0.3553, 0.3184, 0.1475], ["O", 0.9377, 0.6595, 0.3628], ["O", 0.579, 0.1315, 0.9382], ["Ga", 0.3107, 0.8918, 0.1031], ["O", 0.2153, 0.1948, 0.6935], ["O", 0.7668, 0.5405, 0.4436], ["Ga", 0.0289, 0.7757, 0.3058], ["Ga", 0.6221, 0.3708, 0.7554], ["Zr", 0.6469, 0.9945, 0.7161], ["O", 0.1161, 0.6877, 0.2099], ["O", 0.1713, 0.8448, 0.0394], ["O", 0.7434, 0.7135, 0.2085], ["O", 0.9185, 0.6579, 0.7082], ["O", 0.9955, 0.9016, 0.2207]]}, "structure_after_r2scan": {"lattice_angstrom": [[11.458, -0.013, 0.053], [-0.013, 11.474, -0.135], [0.053, -0.135, 11.532]], "sites_fractional": [["O", 0.5421, 0.5202, 0.1255], ["O", 0.3239, 0.0581, 0.1151], ["O", 0.3526, 0.4865, 0.5416], ["O", 0.5836, 0.8839, 0.8254], ["O", 0.0235, 0.4982, 0.5503], ["Ga", 0.4206, 0.8544, 0.3533], ["Ga", 0.8084, 0.7248, 0.0552], ["O", 0.9344, 0.4054, 0.3046], ["O", 0.7444, 0.9509, 0.3002], ["O", 0.3907, 0.7582, 0.7353], ["O", 0.1214, 0.0776, 0.9907], ["O", 0.4653, 0.0432, 0.7199], ["Ga", 0.4689, 0.75, 0.5942], ["O", 0.9756, 0.4798, 0.8257], ["Ga", 0.646, 0.2662, 0.9881], ["O", 0.4216, 0.9253, 0.9636], ["Ga", 0.6122, 0.5446, 0.9801], ["O", 0.3839, 0.6405, 0.2838], ["O", 0.1538, 0.6991, 0.6388], ["Ga", 0.6704, 0.1529, 0.2322], ["Ga", 0.4719, 0.0612, 0.0552], ["Zr", 0.8584, 0.2427, 0.7589], ["Ga", 0.651, 0.9024, 0.4514], ["Ga", 0.0333, 0.4102, 0.187], ["Ga", 0.1977, 0.7378, 0.4942], ["O", 0.1833, 0.4549, 0.6917], ["O", 0.1867, 0.4315, 0.2368], ["O", 0.8286, 0.1676, 0.215], ["Ga", 0.6556, 0.5396, 0.5572], ["O", 0.2102, 0.3199, 0.4488], ["Zr", 0.1451, 0.0706, 0.8119], ["O", 0.0223, 0.9377, 0.8595], ["O", 0.0865, 0.8425, 0.4464], ["Ga", 0.2307, 0.5865, 0.2507], ["O", 0.7001, 0.6176, 0.6899], ["Ga", 0.8977, 0.1772, 0.0649], ["Zr", 0.1173, 0.6637, 0.0273], ["O", 0.1947, 0.0649, 0.4479], ["O", 0.7069, 0.0297, 0.5451], ["O", 0.5841, 0.031, 0.1626], ["Ga", 0.7956, 0.1433, 0.478], ["Ga", 0.4142, 0.9149, 0.7969], ["Ga", 0.9325, 0.5078, 0.4235], ["Ga", 0.8881, 0.0135, 0.251], ["O", 0.6901, 0.8391, 0.0448], ["Ga", 0.4899, 0.3786, 0.1793], ["O", 0.4995, 0.9851, 0.4204], ["O", 0.6177, 0.2823, 0.1476], ["O", 0.5314, 0.6248, 0.5024], ["O", 0.014, 0.2304, 0.8306], ["Ga", 0.5532, 0.8161, 0.9642], ["O", 0.7734, 0.404, 0.7641], ["Ga", 0.0355, 0.3832, 0.9354], ["Ga", 0.9176, 0.9572, 0.7472], ["Ga", 0.4328, 0.646, 0.1183], ["O", 0.176, 0.189, 0.2266], ["O", 0.7691, 0.7806, 0.4808], ["O", 0.1944, 0.3533, 0.9288], ["O", 0.3013, 0.1529, 0.8835], ["O", 0.3519, 0.7891, 0.4873], ["Ga", 0.1833, 0.4634, 0.5247], ["Ga", 0.2388, 0.3343, 0.7767], ["O", 0.2807, 0.6092, 0.0822], ["Ga", 0.0514, 0.9993, 0.4903], ["O", 0.2476, 0.9232, 0.7831], ["O", 0.5083, 0.6622, 0.9599], ["O", 0.8004, 0.2473, 0.9591], ["O", 0.4142, 0.213, 0.5476], ["O", 0.6199, 0.2028, 0.7529], ["O", 0.4052, 0.3318, 0.7554], ["Ga", 0.7979, 0.7348, 0.6321], ["O", 0.808, 0.0756, 0.7768], ["O", 0.2033, 0.5934, 0.4184], ["O", 0.0219, 0.2848, 0.0731], ["Ga", 0.0302, 0.927, 0.026], ["Ga", 0.8279, 0.5538, 0.8003], ["O", 0.5738, 0.8001, 0.3339], ["O", 0.6521, 0.1889, 0.389], ["Ga", 0.4489, 0.1788, 0.8069], ["O", 0.9253, 0.0623, 0.4114], ["O", 0.585, 0.4056, 0.6073], ["O", 0.1488, 0.6587, 0.8536], ["O", 0.432, 0.4057, 0.3281], ["O", 0.5904, 0.3994, 0.9131], ["Ga", 0.2269, 0.7631, 0.7649], ["Ga", 0.2608, 0.0664, 0.2885], ["O", 0.0308, 0.5076, 0.0576], ["Ga", 0.7781, 0.6787, 0.3551], ["Ga", 0.4982, 0.1416, 0.4271], ["Ga", 0.6444, 0.8656, 0.2013], ["Ga", 0.4197, 0.5494, 0.4085], ["O", 0.7931, 0.8695, 0.7126], ["O", 0.8524, 0.239, 0.5888], ["O", 0.959, 0.7636, 0.0284], ["Ga", 0.2483, 0.1904, 0.5326], ["Ga", 0.2824, 0.3093, 0.2939], ["O", 0.5826, 0.8578, 0.5979], ["O", 0.7619, 0.601, 0.9502], ["Ga", 0.0628, 0.572, 0.7135], ["O", 0.2921, 0.9064, 0.272], ["O", 0.3799, 0.1728, 0.3249], ["O", 0.9038, 0.0189, 0.0725], ["O", 0.0347, 0.0143, 0.6494], ["O", 0.4572, 0.8077, 0.1341], ["Ga", 0.4306, 0.3647, 0.5975], ["Zr", 0.2223, 0.2109, 0.0493], ["O", 0.3602, 0.3036, 0.1252], ["O", 0.9382, 0.6591, 0.3579], ["O", 0.5284, 0.1626, 0.9519], ["Ga", 0.3122, 0.8898, 0.1027], ["O", 0.2038, 0.1983, 0.685], ["O", 0.7651, 0.5372, 0.4406], ["Ga", 0.0289, 0.7806, 0.3056], ["Ga", 0.6204, 0.3612, 0.7554], ["Zr", 0.6511, 0.0001, 0.7118], ["O", 0.1198, 0.6909, 0.2119], ["O", 0.1765, 0.8423, 0.0355], ["O", 0.7476, 0.7087, 0.2049], ["O", 0.918, 0.6579, 0.7116], ["O", 0.0101, 0.9129, 0.2273]]}, "run_times": ["r²SCAN and HSE06 on the channel's crystal in our DFT code (8 atoms): 64 s on 16 vCPUs (AMD EPYC).", "melt, quench and vibrations of the glass with PET-MAD, 6 runs (120 atoms): 2,066 to 2,532 s each on 4 vCPUs (AMD EPYC).", "r²SCAN relaxation of the glass in our DFT code, 6 runs (120 atoms): 149 to 357 s each on 16 vCPUs (AMD EPYC, Intel Xeon).", "levels of the glass in our DFT code, once with HSE06 and twice with dielectric-dependent PBE0, 6 runs (120 atoms): 392 to 522 s each on 16 vCPUs (AMD EPYC).", "melt and quench of the insulator on the channel with PET-MAD, 10 runs (281 atoms): 713 to 1,673 s each on 16 vCPUs (AMD EPYC, Intel Xeon).", "r²SCAN relaxation of the stack in our DFT code, 10 runs (281 atoms): 298 to 769 s each on 16 vCPUs (AMD EPYC, Intel Xeon)."]}